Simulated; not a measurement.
{"formula": "CrTi2Se4", "space_group": "C2/m", "property": "magnetocrystalline anisotropy and orbital moments", "method": {"name": "r²SCAN with spin–orbit coupling, in the projected form, by second variation, summed by tetrahedra", "program": "dft", "known_error": "On 20 ferromagnetic metals in our tests, given their measured structures and orders, it had the measured easy direction for 16 and the anisotropy constant within a factor of two for 10, but another order can reverse its sign. r²SCAN has no unique form for spins that can tilt. On 60 random magnets with small cells, in the DFT code but with smearing, older PAW data and coarser k-meshes, the spin–orbit part in its multicollinear form, which we trust less, differed from the projected form's by a median of 21%, and had the other sign for 6. In the projected form, second variation came within 10% of self-consistent runs for 56 of the 58 of those that had both."}, "notes": ["The anisotropy field is 2K/M, the magnetic hardness is √(K/μ₀M²), and the bound on the energy product is for a coercivity as large as that field.", "The anisotropy is for 0 K, and includes the dipolar energy. We haven't tested the orbital moments against measurements.", "An element's sites are numbered as they come in the structure.", "The remaining notes are on the crystal's structure and ground state.", "Without a U, r²SCAN can turn an insulating sulfide or selenide with moments into a metal, as r²SCAN did GaV₄S₈ in our tests, though most such metals had no gap in HSE06 either.", "r²SCAN can give a metal moments that are too large, or that the real one lacks, and can choose the wrong order."], "caution": "Some of these results are doubtful; see the notes after them.", "structure": {"cell": {"a": 13.482, "b": 3.613, "c": 6.483, "beta": 115.59}, "sites": [["Cr", "2a", 0, 0, 0], ["Ti", "4i", 0.259, 0, 0.2977], ["Se", "4i", 0.1144, 0, 0.4526], ["Se", "4i", 0.3643, 0, 0.0195]], "relaxed_in": "r²SCAN", "starting_structure": "a calculated one from the Materials Project"}, "values": {"anisotropy_constant_MJ_per_m3": 0.021, "anisotropy_energy_meV_per_magnetic_atom": 0.0062, "easy_axis": "[1 0 0.09]", "hard_axis": "b", "direction_is_clear_of_the_k_point_error": true, "anisotropy_field_T": 0.11, "magnetic_hardness_parameter": 0.33, "bound_on_the_energy_product_kJ_per_m3": 33, "spin_magnetisation_T": 0.49, "orbital_moments_μB": {"spins along [1 0 0.09]": {"Cr": -0.002, "Ti": -0.022, "Se1": 0.005, "Se2": 0.005}, "spins along [0.19 0 1]": {"Cr": 0.0, "Ti": -0.019, "Se1": 0.004, "Se2": 0.005}}}, "ground_state": {"method": "r²SCAN", "program": "dft", "energy_above_hull_meV_per_atom": 0, "magnetic_order": "ferromagnetic"}, "notes_on_the_results": {"notes": ["Spin–orbit coupling is added to the collinear state by second variation. In r²SCAN the spin moments within atomic spheres are Cr 3.44, Ti 0.94, Se1 −0.06, Se2 −0.08 μB. The magnetic atoms are taken to be those of Cr and Ti.", "The easiest direction is [1 0 0.09]. Spins along [0.19 0 1] cost 0.0062 meV per magnetic atom more, and along b, the hardest, 0.0196. The barrier between the first two is K = 0.0209 MJ/m³, to within about 0.0081 from the k-points and how they are summed.", "In meV per magnetic atom, the energy along [0.19 0 1] less that along [1 0 0.09] is made of −0.0019 from spin–orbit coupling in second variation with smearing, +0.0048 from removing the smearing and +0.0033 from the dipolar fields between the atoms (without a sample's shape). Half the change in each element's spin–orbit energy is Cr −0.0342, Ti +0.0145, Se +0.0164. That splits what two elements cause together equally between them, and would add up to the first part if second order were exact. The shares leave out what removing the smearing adds, so they are at best a rough guide to which element causes the anisotropy.", "Orbital moments are means over a site's atoms, projected on orthogonalised (Löwdin) atomic orbitals, in second variation, and positive where parallel to the atom's spin.", "The elements' parts nearly cancel, so second variation may be far off a self-consistent result.", "The dipolar part is summed over the spin density of the run without spin–orbit coupling. It leaves out each atom's field on itself, taking an atom to be all the points that lie nearest to it. With touching spheres as the atoms, it would be +0.0026 meV per magnetic atom, in place of +0.0033.", "In its projected form, r²SCAN sees the spin density only along the direction that is being tested, so a tilt of the spins away from that direction has no exchange field.", "The finest k-mesh has 2,400 points. The directions' energies are summed on it by tetrahedra, which have no smearing but converge more slowly with the k-mesh. The density, the spin and orbital moments and the elements' shares have a Gaussian smearing of 0.1 eV. The PAW data and the cutoff, of 528 eV, are the defaults of the DFT code."]}, "run_times": {"this_property": ["r²SCAN single point (7 atoms, 300 k-points, spin-polarised): 33 s on 4 vCPUs (Intel Xeon).", "NumPy and SciPy, dipolar sum over the spin density: 3 s on 4 vCPUs (Intel Xeon).", "r²SCAN single point with force-theorem magnetic anisotropy, continued from the converged state (7 atoms, 300 k-points, 2,400-point k-mesh for the non-self-consistent bands, spin-polarised): 4.3 min on 4 vCPUs (Intel Xeon).", "Together these used 20 vCPU-minutes."]}}